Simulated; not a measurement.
{"formula": "Ba2Zr6O13", "space_group": "C2/m", "property": "surface energy and work function", "of": {"face": "(0 0 1)", "termination": "Zr, with O at 0.14 Å and O at 0.76 Å beneath it as cut"}, "method": {"name": "r²SCAN on a slab", "program": "dft", "known_error": "In our r²SCAN tests, work functions were 0.2 eV too low on average and up to 0.7 (37 faces of 16 crystals), and five elements' mean surface energies within 21% of measurement; compounds' are untested."}, "notes": ["The surface stress is rough: in our test on one face of a metal, it went from 0.8 to 1.9 N/m with the mesh and the thickness.", "The cut breaks 12.2 Zr–O (1.95 to 2.31 Å) bonds per nm², for the two new faces together.", "The slab is bare and stoichiometric. A learned potential (PET-OMat) chose its cut and starting positions, from which r²SCAN relaxed it. A reconstruction may have been missed, and no other thickness was tried."], "caution": "Some of these results are doubtful; see the notes after them.", "structure": {"cell": {"a": 15.764, "b": 4.173, "c": 9.804, "beta": 96.97}, "sites": [["Ba", "4i", 0.4516, 0, 0.2163], ["Zr", "4i", 0.1207, 0, 0.1038], ["Zr", "4i", 0.1647, 0, 0.447], ["Zr", "4i", 0.2468, 0, 0.777], ["O", "2a", 0, 0, 0], ["O", "4i", 0.066, 0, 0.3022], ["O", "4i", 0.1286, 0, 0.6307], ["O", "4i", 0.169, 0, 0.9194], ["O", "4i", 0.2394, 0, 0.2571], ["O", "4i", 0.2999, 0, 0.5672], ["O", "4i", 0.3804, 0, 0.8783]], "relaxed_in": "r²SCAN", "starting_structure": "a guess, made by putting other elements into another crystal's structure, and relaxing or resizing it with learned potentials", "slab": {"atoms": 42, "thickness_A": 19.5, "surface_cell": {"a": 4.17, "b": 8.15, "gamma": 104.8}}}, "values": {"surface_energy_J_per_m2": 1.48, "work_function_eV": 3.24, "tensile_surface_stress_averaged_over_directions_N_per_m": 1.8, "outer_atoms_move_out_from_slab_middle_A": {"Zr": 0.0}}, "ground_state": {"method": "r²SCAN", "program": "dft", "energy_above_hull_meV_per_atom": 128, "magnetic_order": "none"}, "notes_on_the_results": {"notes": ["Relaxing moves Ba atoms by up to 1.4 Å, so the values are of a face that has rearranged, and may no longer end as it was cut.", "The remaining notes are on the crystal's structure and ground state.", "The ground state's Fermi level lies about 1.2 eV above a gap of about 3.5 eV, with 2 electrons between them for every 21 atoms."]}, "run_times": {"this_property": ["The learned potential PET-OMat, first guess at the structure, which DFT may not use (21 atoms): 13 s on 4 vCPUs (AMD EPYC).", "The learned potential PET-OMat, screening and relaxations of candidate slabs, 4 runs: from 62 s (at most 112 atoms, 1 face) to 6.3 min (at most 112 atoms, 15 faces) on 16 vCPUs (AMD EPYC), summing to 12 min.", "r²SCAN relaxation in a fixed cell, 3 runs (cell with vacuum): from 80 s (42 atoms, 45 k-points, 12 steps) to 8.4 min (105 atoms, 12 k-points, 21 steps) on 16 vCPUs, summing to 12 min.", "r²SCAN single point, 6 runs: from 59 s (21 atoms, 637 k-points) to 5.6 min (21 atoms, 768 k-points) on 16 vCPUs (Intel Xeon), summing to 15 min.", "Together these used 11 vCPU-hours.", "These runs were for 3 cuts of its faces together."]}}